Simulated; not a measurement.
{"series": "On fluorinated bixbyite In₂O₃(111), with 3.4 F per nm², a reagent hands one Br to one In atom, and leaves with one of the surface's halogen atoms", "what_changes": "the reagent", "about": "These values are gathered from the members' own records, and the series may have further members that aren't given here. A pair of members is compared in the methods that have both. The methods disagree on it if two put it in opposite orders, each by more than any stated margin, and it's otherwise too close to tell if one is within that margin. Signs are counted likewise. A percentage is null where the mean size is within the margin. Agreement between methods doesn't show that they're right.", "quantities": [{"quantity": "the barrier from the lowest earlier minimum on the surface to the saddle, in eV", "methods_and_checks": ["A model of a step in thermal atomic layer etching. Materials and reagents are varied systematically, so this pair needn't be a known or workable etch. A star marks what is bound to the surface. Each gas is the one written molecule, though some would condense or form dimers, as those of Al and Ga do strongly. Plane-wave PAW DFT on slabs in the DFT code, with no zero-point terms. A learned potential proposed the structures, r²SCAN+rVV10 converged them, and any other method is a single point on those. This sort missed our check against the temperatures at which chlorosilanes begin to exchange Cl for F on fluoride powders, which tests only an order. Over 14 cases, the path's highest point over the free reagent in r²SCAN+rVV10 put 16 of 22 like pairs (73%) in the measured order, where the mark was 75% and chance gives 50%. No other reagent or sort of surface was tested. Si(CH₃)₄, which doesn't react, lay above SiCl₄ on 5 of the 5 fluorides that have both values, where the mark was 5 of 6. No single step's measured barrier was found. RPBE has no dispersion term, so can put a state that dispersion binds, as it does a large adsorbed molecule, far too high. The methods' agreement is therefore also counted without it. A search with twice the effort and another seed led DFT to a highest saddle or a product over 0.1 eV lower in 8 of 28 repeated cases (by up to 1.19 eV), and to another sort of outcome in 3. On bare oxides alone, it found a lower one in 4 of 7. "], "members": [{"member": "HBr", "note": "F* + HBr → Br* + HF. H goes to a bridging F of the same In atom. Another pose relaxed to a reacted state, so there may be an easier way. Its own record lists a doubt. It counts from the gas bound at another site.", "r²SCAN+rVV10": 0.66, "HSE06-D3(BJ)": 0.67, "rev-vdW-DF2": 0.66, "RPBE": 0.73, "ωB97M-V": 0.77}, {"member": "SiBr₄", "note": "F* + SiBr₄ → Br* + SiFBr₃. Si goes to a bridging F of the same In atom. No path was converged up to one of its minima, so a higher saddle may lie there. Its own record lists a doubt. It counts from the gas bound at another site.", "HSE06-D3(BJ)": 1.18, "rev-vdW-DF2": 1.04, "RPBE": 1.08, "ωB97M-V": 1.11}]}, {"quantity": "the largest rise on the whole way from the reactants to the products, any desorption included, in eV", "methods_and_checks": ["A model of a step in thermal atomic layer etching. Materials and reagents are varied systematically, so this pair needn't be a known or workable etch. A star marks what is bound to the surface. Each gas is the one written molecule, though some would condense or form dimers, as those of Al and Ga do strongly. Plane-wave PAW DFT on slabs in the DFT code, with no zero-point terms. A learned potential proposed the structures, r²SCAN+rVV10 converged them, and any other method is a single point on those. This sort missed our check against the temperatures at which chlorosilanes begin to exchange Cl for F on fluoride powders, which tests only an order. Over 14 cases, the path's highest point over the free reagent in r²SCAN+rVV10 put 16 of 22 like pairs (73%) in the measured order, where the mark was 75% and chance gives 50%. No other reagent or sort of surface was tested. Si(CH₃)₄, which doesn't react, lay above SiCl₄ on 5 of the 5 fluorides that have both values, where the mark was 5 of 6. No single step's measured barrier was found. RPBE has no dispersion term, so can put a state that dispersion binds, as it does a large adsorbed molecule, far too high. The methods' agreement is therefore also counted without it. A search with twice the effort and another seed led DFT to a highest saddle or a product over 0.1 eV lower in 8 of 28 repeated cases (by up to 1.19 eV), and to another sort of outcome in 3. On bare oxides alone, it found a lower one in 4 of 7. "], "members": [{"member": "HBr", "note": "F* + HBr → Br* + HF. H goes to a bridging F of the same In atom. Another pose relaxed to a reacted state, so there may be an easier way. In r²SCAN+rVV10 it is the leaving molecule's desorption (with any later settling of the surface), after the exchange, from the most strongly bound state that a separate search found, into which no path was calculated. Along the path alone it's 0.66 eV. Its own record lists a doubt.", "r²SCAN+rVV10": 1.13, "HSE06-D3(BJ)": 1.06, "rev-vdW-DF2": 0.92, "RPBE": 0.73}, {"member": "SiBr₄", "note": "F* + SiBr₄ → Br* + SiFBr₃. Si goes to a bridging F of the same In atom. No path was converged up to one of its minima, so a higher saddle may lie there. Its own record lists a doubt. It counts from the gas bound at another site.", "HSE06-D3(BJ)": 1.18, "rev-vdW-DF2": 1.04, "RPBE": 1.66, "ωB97M-V": 1.11}]}, {"quantity": "the saddle's energy from the gas, in eV", "methods_and_checks": ["A model of a step in thermal atomic layer etching. Materials and reagents are varied systematically, so this pair needn't be a known or workable etch. A star marks what is bound to the surface. Each gas is the one written molecule, though some would condense or form dimers, as those of Al and Ga do strongly. Plane-wave PAW DFT on slabs in the DFT code, with no zero-point terms. A learned potential proposed the structures, r²SCAN+rVV10 converged them, and any other method is a single point on those. This sort missed our check against the temperatures at which chlorosilanes begin to exchange Cl for F on fluoride powders, which tests only an order. Over 14 cases, the path's highest point over the free reagent in r²SCAN+rVV10 put 16 of 22 like pairs (73%) in the measured order, where the mark was 75% and chance gives 50%. No other reagent or sort of surface was tested. Si(CH₃)₄, which doesn't react, lay above SiCl₄ on 5 of the 5 fluorides that have both values, where the mark was 5 of 6. No single step's measured barrier was found. RPBE has no dispersion term, so can put a state that dispersion binds, as it does a large adsorbed molecule, far too high. The methods' agreement is therefore also counted without it. A search with twice the effort and another seed led DFT to a highest saddle or a product over 0.1 eV lower in 8 of 28 repeated cases (by up to 1.19 eV), and to another sort of outcome in 3. On bare oxides alone, it found a lower one in 4 of 7. "], "members": [{"member": "HBr", "note": "F* + HBr → Br* + HF. H goes to a bridging F of the same In atom. Another pose relaxed to a reacted state, so there may be an easier way. Its own record lists a doubt.", "r²SCAN+rVV10": 0.13, "HSE06-D3(BJ)": 0.12, "rev-vdW-DF2": 0.23, "RPBE": 0.72, "ωB97M-V": 0.26}, {"member": "SiBr₄", "note": "F* + SiBr₄ → Br* + SiFBr₃. Si goes to a bridging F of the same In atom. No path was converged up to one of its minima, so a higher saddle may lie there. Its own record lists a doubt.", "r²SCAN+rVV10": 0.15, "HSE06-D3(BJ)": -0.04, "rev-vdW-DF2": 0.35, "RPBE": 1.66, "ωB97M-V": 0.11}], "agreement": {"margin": 0.03, "all methods but RPBE": {"on_each_member's_sign": {"agree": 1, "disagree": 1}, "on_each_pair's_order": {"agree": 0, "disagree": 1}}, "all methods": {"on_each_member's_sign": {"agree": 1, "disagree": 1}, "on_each_pair's_order": {"agree": 0, "disagree": 1}}, "HSE06-D3(BJ) against r²SCAN+rVV10": {"on_each_member's_sign": {"agree": 1, "disagree": 1}, "on_each_pair's_order": {"agree": 0, "disagree": 0, "too_close_to_tell": 1}, "mean_difference": -0.1, "mean_absolute_difference_as_percent_of_the_mean_size": 71.4, "mean_absolute_difference_in_changes_between_members_as_percent_of_their_mean_size": null}, "rev-vdW-DF2 against r²SCAN+rVV10": {"on_each_member's_sign": {"agree": 2, "disagree": 0}, "on_each_pair's_order": {"agree": 0, "disagree": 0, "too_close_to_tell": 1}, "mean_difference": 0.15, "mean_absolute_difference_as_percent_of_the_mean_size": 107.1, "mean_absolute_difference_in_changes_between_members_as_percent_of_their_mean_size": null}, "ωB97M-V against r²SCAN+rVV10": {"on_each_member's_sign": {"agree": 2, "disagree": 0}, "on_each_pair's_order": {"agree": 0, "disagree": 0, "too_close_to_tell": 1}, "mean_difference": 0.045, "mean_absolute_difference_as_percent_of_the_mean_size": 60.7, "mean_absolute_difference_in_changes_between_members_as_percent_of_their_mean_size": null}, "RPBE against r²SCAN+rVV10": {"on_each_member's_sign": {"agree": 2, "disagree": 0}, "on_each_pair's_order": {"agree": 0, "disagree": 0, "too_close_to_tell": 1}, "mean_difference": 1.05, "mean_absolute_difference_as_percent_of_the_mean_size": 750.0, "mean_absolute_difference_in_changes_between_members_as_percent_of_their_mean_size": null}}}, {"quantity": "the adsorption energy, in eV", "methods_and_checks": ["A model of a step in thermal atomic layer etching. Materials and reagents are varied systematically, so this pair needn't be a known or workable etch. A star marks what is bound to the surface. Each gas is the one written molecule, though some would condense or form dimers, as those of Al and Ga do strongly. Plane-wave PAW DFT on slabs in the DFT code, with no zero-point terms. A learned potential proposed the structures, r²SCAN+rVV10 converged them, and any other method is a single point on those. This sort missed our check against the temperatures at which chlorosilanes begin to exchange Cl for F on fluoride powders, which tests only an order. Over 14 cases, the path's highest point over the free reagent in r²SCAN+rVV10 put 16 of 22 like pairs (73%) in the measured order, where the mark was 75% and chance gives 50%. No other reagent or sort of surface was tested. Si(CH₃)₄, which doesn't react, lay above SiCl₄ on 5 of the 5 fluorides that have both values, where the mark was 5 of 6. No single step's measured barrier was found. RPBE has no dispersion term, so can put a state that dispersion binds, as it does a large adsorbed molecule, far too high. The methods' agreement is therefore also counted without it. A search with twice the effort and another seed led DFT to a highest saddle or a product over 0.1 eV lower in 8 of 28 repeated cases (by up to 1.19 eV), and to another sort of outcome in 3. On bare oxides alone, it found a lower one in 4 of 7. "], "members": [{"member": "HBr", "note": "F* + HBr → Br* + HF. Its own record lists a doubt.", "r²SCAN+rVV10": -0.53, "HSE06-D3(BJ)": -0.55, "rev-vdW-DF2": -0.43, "RPBE": -0.01, "ωB97M-V": -0.51}, {"member": "SiBr₄", "note": "F* + SiBr₄ → Br* + SiFBr₃. The gas is bound as an adduct, by its Si to the surface's F. Its own record lists a doubt.", "HSE06-D3(BJ)": -1.22, "rev-vdW-DF2": -0.7, "RPBE": 0.57, "ωB97M-V": -1.0}]}, {"quantity": "the reaction energy, in eV", "methods_and_checks": ["A model of a step in thermal atomic layer etching. Materials and reagents are varied systematically, so this pair needn't be a known or workable etch. A star marks what is bound to the surface. Each gas is the one written molecule, though some would condense or form dimers, as those of Al and Ga do strongly. Plane-wave PAW DFT on slabs in the DFT code, with no zero-point terms. A learned potential proposed the structures, r²SCAN+rVV10 converged them, and any other method is a single point on those. This sort missed our check against the temperatures at which chlorosilanes begin to exchange Cl for F on fluoride powders, which tests only an order. Over 14 cases, the path's highest point over the free reagent in r²SCAN+rVV10 put 16 of 22 like pairs (73%) in the measured order, where the mark was 75% and chance gives 50%. No other reagent or sort of surface was tested. Si(CH₃)₄, which doesn't react, lay above SiCl₄ on 5 of the 5 fluorides that have both values, where the mark was 5 of 6. No single step's measured barrier was found. RPBE has no dispersion term, so can put a state that dispersion binds, as it does a large adsorbed molecule, far too high. The methods' agreement is therefore also counted without it. A search with twice the effort and another seed led DFT to a highest saddle or a product over 0.1 eV lower in 8 of 28 repeated cases (by up to 1.19 eV), and to another sort of outcome in 3. On bare oxides alone, it found a lower one in 4 of 7. "], "members": [{"member": "HBr", "note": "F* + HBr → Br* + HF. Its own record lists a doubt. ", "r²SCAN+rVV10": -0.57, "HSE06-D3(BJ)": -0.82, "rev-vdW-DF2": -0.54, "RPBE": -0.31, "ωB97M-V": -0.6}, {"member": "SiBr₄", "note": "F* + SiBr₄ → Br* + SiFBr₃. Its own record lists a doubt. ", "r²SCAN+rVV10": -1.12, "HSE06-D3(BJ)": -1.22, "rev-vdW-DF2": -1.02, "RPBE": -0.77, "ωB97M-V": -1.14}], "agreement": {"margin": 0.03, "all methods but RPBE": {"on_each_member's_sign": {"agree": 2, "disagree": 0}, "on_each_pair's_order": {"agree": 1, "disagree": 0}}, "all methods": {"on_each_member's_sign": {"agree": 2, "disagree": 0}, "on_each_pair's_order": {"agree": 1, "disagree": 0}}, "HSE06-D3(BJ) against r²SCAN+rVV10": {"on_each_member's_sign": {"agree": 2, "disagree": 0}, "on_each_pair's_order": {"agree": 1, "disagree": 0}, "mean_difference": -0.175, "mean_absolute_difference_as_percent_of_the_mean_size": 20.7, "mean_absolute_difference_in_changes_between_members_as_percent_of_their_mean_size": 27.3}, "rev-vdW-DF2 against r²SCAN+rVV10": {"on_each_member's_sign": {"agree": 2, "disagree": 0}, "on_each_pair's_order": {"agree": 1, "disagree": 0}, "mean_difference": 0.065, "mean_absolute_difference_as_percent_of_the_mean_size": 7.7, "mean_absolute_difference_in_changes_between_members_as_percent_of_their_mean_size": 12.7}, "ωB97M-V against r²SCAN+rVV10": {"on_each_member's_sign": {"agree": 2, "disagree": 0}, "on_each_pair's_order": {"agree": 1, "disagree": 0}, "mean_difference": -0.025, "mean_absolute_difference_as_percent_of_the_mean_size": 3.0, "mean_absolute_difference_in_changes_between_members_as_percent_of_their_mean_size": 1.8}, "RPBE against r²SCAN+rVV10": {"on_each_member's_sign": {"agree": 2, "disagree": 0}, "on_each_pair's_order": {"agree": 1, "disagree": 0}, "mean_difference": 0.305, "mean_absolute_difference_as_percent_of_the_mean_size": 36.1, "mean_absolute_difference_in_changes_between_members_as_percent_of_their_mean_size": 16.4}}}]}